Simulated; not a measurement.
{"formula": "MgNiPtGa", "space_group": "I-4m2", "property": "Bader charges", "method": {"name": "r²SCAN, with Bader's analysis of the density", "program": "our DFT code", "known_error": "In our tests on over 100 crystals, our DFT code's and VASP's mean charges of an element differed by 0.01 e in the median, and by about 0.3 e at most, in perchlorates, where our DFT code's match a calculation with all the electrons."}, "notes": ["A Bader charge is not an oxidation state: in a salt it's usually smaller, and in an alloy it also counts how the atoms share the space.", "Our own script averages the atoms' charges, and gives any maximum of the density on a bond between two like atoms of a non-metal or metalloid to those atoms.", "Electrons between the atoms, as in an electride, count as an atom's unless the density has a maximum there.", "The values leave out spin–orbit coupling."], "values": {"mean_charges_e": {"Mg": 1.62, "Ni": -0.32, "Pt": -1.61, "Ga": 0.32}, "mean_basin_volumes_Å3": {"Mg": 4.9, "Ni": 14.1, "Pt": 23.0, "Ga": 13.3}}, "structure": {"cell": {"a": 3.967, "c": 7.033}, "sites": [["Mg", "2a", 0, 0, 0], ["Ni", "2c", 0, 0.5, 0.25], ["Pt", "2d", 0, 0.5, 0.75], ["Ga", "2b", 0, 0, 0.5]], "relaxed_in": "r²SCAN", "starting_structure": "a calculated one from the Alexandria database"}, "ground_state": {"method": "r²SCAN", "program": "our DFT code", "energy_above_hull_meV_per_atom": 91, "magnetic_order": "none"}, "run_times": {"this_property": ["Our DFT code, r²SCAN single point with Bader charges (4 atoms, 3,888 k-points): 25 s on 4 vCPUs (AMD EPYC)."]}}